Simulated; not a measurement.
{"formula": "Cu3N", "space_group": "Pm-3m", "property": "surface energy and band edges", "of": {"face": "(1 0 0)", "terminations": ["Cu, with Cu2N at 1.89 Å beneath it as cut", "Cu2N, with Cu at 1.89 Å beneath it as cut"]}, "method": {"name": "r²SCAN on a slab", "program": "dft"}, "notes": ["The cut breaks 27.9 Cu–Cu (2.68 Å) and 7.0 Cu–N (1.89 Å) bonds per nm², for the two new faces together.", "The Cu–Cu pairs were taken for bonds by their distances alone. Here those atoms are at most weakly bonded to each other, so those pairs are better read as contacts.", "The slab's two sides differ, so its energy and stress are their means, and any pair of numbers is in the order of the terminations.", "The slab is bare and stoichiometric. A learned potential (PET-OMat) chose its cut."], "caution": "Some of these results are doubtful; see the notes after them.", "values": {"mean_surface_energy_J_per_m2": null, "ionisation_energy_eV": null, "electron_affinity_eV": null}, "structure": {"cell": {"a": 3.788}, "sites": [["Cu", "3c", 0, 0.5, 0.5], ["N", "1b", 0.5, 0.5, 0.5]], "relaxed_in": "r²SCAN", "starting_structure": "a measured one from the Crystallography Open Database", "slab": {"atoms": 48, "thickness_A": 22.7, "surface_cell": {"a": 3.79, "b": 7.58, "gamma": 90.0}}}, "ground_state": {"method": "r²SCAN", "program": "dft", "energy_above_hull_meV_per_atom": 242, "magnetic_order": "none"}, "notes_on_the_results": {"notes": ["As cut, the slab seems to have an electric field inside, from a polar cut or from charge that passes between its sides, and it wasn't relaxed. Another termination of this face needn't have one. Such a field tilts a slab's levels, and makes its energy depend on its thickness. So its figures are unreliable, and none is given as a value.", "The remaining notes are on the crystal's structure and ground state.", "Learned potentials relaxed some other structures of this formula and put them higher, and DFT didn't calculate them, so one may still be lower.", "In r²SCAN, a gap as narrow as this crystal's is often half the real one, or less."], "on_the_method": {"known_error": "None applies, since it gives no value."}}, "run_times": {"this_property": ["The learned potential PET-OMat, first guess at the structure, which DFT may not use (4 atoms): 10 s on 4 vCPUs (AMD EPYC).", "The learned potential PET-OMat, screening and relaxations of candidate slabs, 4 runs (at most 128 atoms): from 80 s (1 face) to 5.8 min (7 faces) on 16 vCPUs (AMD EPYC), summing to 12 min.", "r²SCAN single point, 15 runs: from 20 s (48 atoms, 16 k-points, cell with vacuum) to 5.9 min (80 atoms, 56 k-points, cell with vacuum) on 16 vCPUs, summing to 23 min.", "r²SCAN single point, 6 runs: from 6 s (8 atoms, 320 k-points) to 44 s (8 atoms, 2,025 k-points) on 4 vCPUs (AMD EPYC), summing to 2.2 min.", "r²SCAN relaxation in a fixed cell, 9 runs (cell with vacuum): from 15 s (32 atoms, 18 k-points, 4 steps) to 5.3 min (80 atoms, 25 k-points, 5 steps) on 16 vCPUs, summing to 14 min.", "HSE06 single point with band energies (4 atoms, 256 k-points, bands at 1 k-point): 6 s on 16 vCPUs (AMD EPYC).", "HSE06 single point, 2 runs: 4 s (4 atoms, 256 k-points) and 15 min (32 atoms, 18 k-points, cell with vacuum) on 16 vCPUs (AMD EPYC).", "HSE06 single point (56 atoms, 9 k-points, cell with vacuum): 33 min on 32 vCPUs (AMD EPYC).", "r²SCAN single point with band energies, 2 runs (4 atoms, bands at 1 k-point): 4 s (256 k-points) and 4 s (500 k-points) on 4 vCPUs (AMD EPYC).", "HSE06 single point, unfinished (48 atoms, 16 k-points, cell with vacuum): 5.0 h on 16 vCPUs (AMD EPYC).", "Together these used 115 vCPU-hours.", "These runs were for 4 cuts of its faces together."]}}